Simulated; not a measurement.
{"formula": "Cs3Ca2Br7", "space_group": "I4/mmm", "property": "spin–orbit splittings at the band edges", "method": {"name": "r²SCAN with spin–orbit coupling", "program": "dft", "known_error": "In our tests on 11 semiconductors with no atom heavier than tellurium, r²SCAN's split-off energies were typically 5% under the measured ones (in Carrier and Wei, arXiv:cond-mat/0403409), while its gaps are usually too narrow, and its spin splittings have had only one test against measurement (Sakano et al., arXiv:1205.3005)."}, "notes": ["The bands, and so the gap, were made self-consistent with spin–orbit coupling, with no atom moved.", "The crystal has an inversion, which with time reversal keeps every level twofold, so no band's spins are split.", "Coordinates of k are in the reciprocal axes of the conventional cell.", "The remaining notes are on the crystal's structure and ground state.", "The gap of a halide in r²SCAN+rVV10 is typically 25 to 35% too narrow, by our tests."], "values": {"r²SCAN_gap_without_the_coupling_eV": 5.16, "r²SCAN_gap_with_the_coupling_eV": 5.09, "valence_top_at": "zone-boundary point k = (0.5, 0.5, 0)", "conduction_bottom_at": "Γ", "valence_spin_splitting_meV": 0, "valence_spin_splitting_coefficient_α_eV_Å": 0, "conduction_spin_splitting_meV": 0, "conduction_spin_splitting_coefficient_α_eV_Å": 0}, "structure": {"cell": {"a": 5.637, "c": 29.047}, "sites": [["Cs", "2a", 0, 0, 0], ["Cs", "4e", 0, 0, 0.1814], ["Ca", "4e", 0, 0, 0.4012], ["Br", "2b", 0, 0, 0.5], ["Br", "4e", 0, 0, 0.3036], ["Br", "8g", 0, 0.5, 0.0946]], "relaxed_in": "r²SCAN+rVV10", "starting_structure": "a calculated one, made by putting other elements into a structure from the Materials Project or the Crystallography Open Database and relaxing it with the learned potential PET-OMat"}, "ground_state": {"method": "r²SCAN+rVV10", "program": "dft", "energy_above_hull_meV_per_atom": 3, "magnetic_order": "none"}, "notes_on_the_results": {"notes": ["Without the coupling, neither edge is a threefold level that lies clear of the other bands, so no split-off energy is given."]}, "run_times": {"this_property": ["r²SCAN single point, 2 runs (12 atoms): 9 s (25 k-points) and 14 s (100 k-points) on 4 vCPUs (Intel Xeon).", "r²SCAN single point with band energies, 2 runs (12 atoms, 25 k-points): 12 s (bands at 7 k-points) and 22 s (bands at 30 k-points) on 4 vCPUs (Intel Xeon).", "r²SCAN+SOC single point with band energies (12 atoms, 25 k-points, with a search for the band edges over many further k-points): 11 s on 16 vCPUs (Intel Xeon).", "Together these used 6.7 vCPU-minutes."]}}